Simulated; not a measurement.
{"formula": "FeCoNi2", "space_group": "I4/mmm", "property": "Bader charges", "method": {"name": "r²SCAN, with Bader's analysis of the density", "program": "our DFT code", "known_error": "In our tests on over 100 crystals, our DFT code's and VASP's mean charges of an element differed by 0.01 e in the median, and by about 0.3 e at most, in perchlorates, where our DFT code's match a calculation with all the electrons."}, "notes": ["A Bader charge is not an oxidation state: in a salt it's usually smaller, and in an alloy it also counts how the atoms share the space.", "Our own script averages the atoms' charges, and gives any maximum of the density on a bond between two like atoms of a non-metal or metalloid to those atoms.", "Electrons between the atoms, as in an electride, count as an atom's unless the density has a maximum there.", "The remaining notes are on the crystal's structure and ground state.", "r²SCAN puts the magnetic metals Cr, Fe and Co too low in energy beside many of their compounds, so one that has been made can seem unstable, most of all where that element is among its competing phases.", "r²SCAN can give a metal moments that are too large, or that the real one lacks, and can choose the wrong order."], "structure": {"cell": {"a": 3.484, "c": 7.164}, "sites": [["Fe", "2a", 0, 0, 0], ["Co", "2b", 0, 0, 0.5], ["Ni", "4d", 0, 0.5, 0.25]], "relaxed_in": "r²SCAN", "starting_structure": "a calculated one from the Alexandria database"}, "values": {"mean_charges_e": {"Fe": 0.42, "Co": 0.05, "Ni": -0.23}, "mean_basin_volumes_Å3": {"Fe": 10.2, "Co": 10.8, "Ni": 11.2}}, "ground_state": {"method": "r²SCAN", "program": "our DFT code", "energy_above_hull_meV_per_atom": 27, "magnetic_order": "ferromagnetic"}, "run_times": {"this_property": ["Our DFT code, r²SCAN single point with Bader charges (4 atoms, 4,800 k-points, spin-polarised): 1.7 min on 4 vCPUs (AMD EPYC)."]}}